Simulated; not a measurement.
{"formula": "Ag3NbS4", "space_group": "P-43m", "property": "doping limits", "method": {"name": "r²SCAN+rVV10 supercells of the charged native defects, at one k-point, corrected for their size, and set against HSE06's band edges", "program": "VASP 6.6.1, with our DFT code for the band edges and the permittivity, and pydefect 0.10.1 for the correction", "known_error": "Where two crystals' limits differed by 0.75 eV or more, the one with the lower value had reached the higher measured carrier density in 26 of 26 p-type pairs, mostly against three oxides, and 36 of 47 n-type ones, and in wide gaps the limits can be too hopeful by 0.7 eV or more."}, "notes": ["The limits are from vacancies of Ag, Nb and S; interstitial Ag, Nb and S; the antisites S on Ag, S on Nb, Ag on S, Nb on S, Nb on Ag and Ag on Nb. Net charges are in brackets, with any spin. With its electrons paired, each is taken at its usual charges, or, if it has none, at growing charges of both signs, up to one that is too great for it, and beyond 4 only as far as its ions' full charges lead. Unpaired electrons are tried where one of those states has a level for them. A listed state needn't be the defect's stable one anywhere in the gap, and at a high charge may include carriers that the host traps beside it. The supercell has 48 atoms, and its images lie 10.4 Å apart. There, at one mean-value k-point, away from Γ, VASP relaxed 77 defect structures with PBEsol, and then, with r²SCAN+rVV10, each defect's best at each charge that it held. A relaxation stops, often at its first step in the second functional, once it is predicted to gain under 4 meV more in the first or 8 meV in the second, and that gain is counted. One that runs out of steps may have up to 50 meV left. The size correction (after Kumagai and Oba) uses a static permittivity of 5.2.", "A limit is the Fermi level at which the first of these native defects costs nothing, and says nothing of whether a dopant dissolves or is shallow.", "The remaining notes are on the crystal's structure and ground state.", "r²SCAN+rVV10 puts Cu's and Ag's filled d levels too high, so such a compound's gap is typically 0.6 to 1.1 eV too narrow, and can close."], "structure": {"cell": {"a": 5.988}, "sites": [["Ag", "3c", 0, 0.5, 0.5], ["Nb", "1b", 0.5, 0.5, 0.5], ["S", "4e", 0.2741, 0.2741, 0.2741]], "relaxed_in": "r²SCAN+rVV10", "starting_structure": "a calculated one, made by putting other elements into a structure from the Materials Project or the Crystallography Open Database and relaxing it with the learned potential PET-OMat"}, "values": {"host_band_gap_eV": 2.56, "p_type_limit_above_valence_band_eV": 0.2, "n_type_limit_below_conduction_band_eV": 0.86, "growth_for_these_limits": "the best for each doping"}, "ground_state": {"method": "r²SCAN+rVV10", "program": "our DFT code", "energy_above_hull_meV_per_atom": 41, "magnetic_order": "none"}, "notes_on_the_results": {"notes": ["Aligned by the mean electrostatic potential, HSE06's valence-band top lies 0.41 eV below r²SCAN+rVV10's, and its conduction-band bottom 0.31 eV above r²SCAN+rVV10's, whose gap is 1.84 eV with the supercell's settings. HSE06 can make a gap this wide too narrow, and both limits too hopeful. In our tests the limits were up to 0.7 eV too hopeful in main-group oxides and nitrides, and the gaps fell shortest in salts, while those of titanates and a tantalate were about right. The chemical potentials are bounded by the crystal's competing phases, calculated in our DFT code with r²SCAN+rVV10 at 0 K. Any lower form of its own formula is ignored. These energies put the crystal 41 meV per atom above its competing phases of other formulas, so it is taken as level with them, which narrows the chemical potentials' range or fixes them.", "p-type limit: 0.20 eV, counted from the valence-band top into the gap. With the Fermi level there, interstitial Ag (+) costs nothing. By HSE06's edges that is too near the edge to tell whether p-type doping is hindered. This is with chemical potentials, counted from the elements at 0 K, of −0.12 eV for Ag, −3.70 eV for Nb and −0.08 eV for S, in equilibrium with solid Ag₂S from the Materials Project, solid AgNbS₃ (structure by analogy) and solid AgS₂ (structure by analogy). The limit depends on how stable solid AgS₂ really is, for which only a predicted structure was used.", "In that growth, with the Fermi level at the valence-band top, the formation energies, in the order in which the donors would pin it, are −0.20 eV for interstitial Ag (+), 2.57 eV for Nb on Ag (2+), 6.51 eV for interstitial Nb (5+), 5.35 eV for interstitial Nb (4+, spin 1/2), 4.82 eV for interstitial Nb (3+), 2.02 eV for S on Ag (+), 4.47 eV for interstitial Nb (2+, spin 1/2), 2.33 eV for S on Nb (+), 2.33 eV for Ag on S (+), 2.39 eV for Nb on Ag (+, spin 1/2), 2.55 eV for the S vacancy (+, spin 1/2), 5.88 eV for Nb on S (2+, spin 1/2) and 6.31 eV for Nb on S (+, spin 1). Where a defect costs more at a greater charge, by these energies it never takes that charge with the Fermi level in the gap. For Nb on S (3+) and Nb on S (5+) there is only a rough estimate from PBEsol, by which each would pin the Fermi level later. Interstitial Ag (+) has 3 S at 2.69 Å and 3 Ag at 2.94 Å.", "n-type limit: 0.86 eV, counted from the conduction-band bottom into the gap. With the Fermi level there, the Ag vacancy (−) costs nothing. This is with chemical potentials, counted from the elements at 0 K, of −0.03 eV for Ag, −3.24 eV for Nb and −0.26 eV for S, in equilibrium with solid Ag₂S from the Materials Project, solid AgNbS₃ (structure by analogy) and solid AgNbS₂ from OQMD. The limit depends on how stable solid AgNbS₃ and solid AgNbS₂ really are, for which only a predicted structure was used.", "In that growth, with the Fermi level at the conduction-band bottom, the formation energies, in the order in which the acceptors would pin it, are −0.86 eV for the Ag vacancy (−), 0.62 eV for the Nb vacancy (4−, spin 1/2), 0.65 eV for S on Nb (4−, spin 1/2), 1.35 eV for the Nb vacancy (5−), 1.59 eV for S on Nb (5−), 1.14 eV for Ag on Nb (3−, spin 1/2), 1.33 eV for S on Nb (3−), 1.78 eV for Ag on Nb (4−), 1.15 eV for S on Nb (2−, spin 1/2), 1.27 eV for interstitial S (2−), 2.39 eV for the S vacancy (2−), 1.38 eV for S on Nb (−), 1.41 eV for interstitial S (−, spin 1/2), 3.74 eV for Ag on S (2−, spin 1/2), 1.96 eV for the S vacancy (−, spin 1/2), 2.85 eV for Ag on S (−), 10.35 eV for Nb on S (3−), 8.85 eV for Nb on S (2−, spin 3/2) and 8.73 eV for Nb on S (−, spin 1). Where a defect costs more at a greater charge, by these energies it never takes that charge with the Fermi level in the gap. Around the Ag vacancy (−), its 4 nearest S (at first 2.52 Å away) move about 0.1 Å inwards, and its 2 nearest Nb (at first 2.99 Å away) move by under 0.05 Å on average.", "The S vacancy (2+), S on Ag (3+), S on Ag (2+), S on Nb (3+), S on Nb (2+), Ag on S (3+), Ag on S (2+), Nb on S (7+), Nb on S (6+), Nb on Ag (4+) and Nb on Ag (3+) are left out, since each doesn't hold that charge here, and takes electrons from the valence band or from distant atoms. S on Nb (7−), S on Nb (6−), Ag on S (3−) and Nb on S (4−) are left out, since each doesn't hold that charge here, and gives electrons to the conduction band or to distant atoms. Whether a defect holds a charge was tested only in PBEsol or r²SCAN, so a state that is left out might be held with the Fermi level between r²SCAN's band edge and HSE06's. The p-type limit lies beyond r²SCAN's own band edge, so such a state could pin the Fermi level sooner. A hole or an electron in a wide orbital that is made of a band's own states is taken to move with that band's edge from r²SCAN to HSE06. The formation energies above include that change, which is 0.82 eV for S on Ag (+), 0.31 eV for Ag on S (2−, spin 1/2) and 0.62 eV for Nb on S (3−)."]}, "run_times": {"this_property": ["Our DFT code, r²SCAN single point, 2 runs (8 atoms): 8 s (54 k-points) and 12 s (256 k-points) on 4 vCPUs (AMD EPYC).", "Our DFT code, r²SCAN single point with band energies, 2 runs (8 atoms, 54 k-points): 11 s (bands at 19 k-points) and 13 s (bands at 13 k-points) on 4 vCPUs (AMD EPYC).", "Our DFT code, HSE06 single point with band energies (8 atoms, 54 k-points, bands at 2 k-points): 43 s on 16 vCPUs (AMD EPYC).", "Our DFT code, r²SCAN single point with band energies (8 atoms, 5×5×5 k-mesh, bands at 4 k-points): 6 s on 4 vCPUs (Intel Xeon).", "Our DFT code, r²SCAN DFPT Γ-point phonons, permittivity and Born charges with their ground state (8 atoms, 5×5×5 k-mesh, further k-points of its own for the field's response): 26 s on 16 vCPUs (AMD EPYC).", "pydefect, finite-size charge corrections, 115 runs: 2 to 3 s each on 4 vCPUs, summing to 4.8 min.", "Its runs, timed or not, include those on the perfect crystal, and any on an element, but not those behind its hull of competing phases."]}}